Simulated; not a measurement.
{"formula": "Y2Al", "space_group": "Pnma", "property": "surface energy and work function", "of": {"face": "(1 0 0)", "terminations": ["Y, with Al at 0.16 Å beneath it as cut", "Y, with Y at 0.38 Å beneath it as cut"]}, "method": {"name": "r²SCAN on a slab", "program": "dft", "known_error": "In our r²SCAN tests, work functions were 0.2 eV too low on average and up to 0.7 (37 faces of 16 crystals), and five elements' mean surface energies within 21% of measurement; compounds' are untested."}, "notes": ["The surface stress is rough: in our test on one face of a metal, it went from 0.8 to 1.9 N/m with the mesh and the thickness.", "The cut breaks 20.6 Y–Y (3.41 to 3.81 Å) and 18.6 Y–Al (3.15 to 3.56 Å) bonds per nm², for the two new faces together.", "The slab's two sides differ, so its energy and stress are their means, and any pair of numbers is in the order of the terminations.", "The slab is bare and stoichiometric. A learned potential (PET-OMat) chose its cut and starting positions, from which r²SCAN relaxed it, with its middle held. A reconstruction may have been missed, and no other thickness was tried."], "structure": {"cell": {"a": 6.617, "b": 5.105, "c": 9.503}, "sites": [["Y", "4c", 0.0285, 0.25, 0.2068], ["Y", "4c", 0.1867, 0.25, 0.5721], ["Al", "4c", 0.2102, 0.25, 0.8946]], "relaxed_in": "r²SCAN", "starting_structure": "a calculated one from the Materials Project", "slab": {"atoms": 24, "thickness_A": 13.2, "surface_cell": {"a": 5.1, "b": 9.5, "gamma": 90.0}}}, "values": {"mean_surface_energy_J_per_m2": 1.2, "work_function_eV": [3.34, 2.56], "mean_tensile_surface_stress_averaged_over_directions_N_per_m": 1.1, "outer_atoms_move_out_from_slab_middle_A": [{"Y": -0.09}, {"Y": 0.0}]}, "ground_state": {"method": "r²SCAN", "program": "dft", "energy_above_hull_meV_per_atom": 0, "magnetic_order": "none"}, "notes_on_the_results": {"notes": ["Another cut of this face gives 1.24 J/m², as the mean of its two sides.", "Another cut of this face gives 1.26 J/m²."]}, "run_times": {"this_property": ["The learned potential PET-OMat, first guess at the structure, which DFT may not use (12 atoms): 10 s on 4 vCPUs (AMD EPYC).", "The learned potential PET-OMat, screening and relaxations of candidate slabs, 3 runs (at most 112 atoms): from 41 s (1 face) to 4.7 min (14 faces) on 16 vCPUs, summing to 6.2 min.", "r²SCAN relaxation in a fixed cell (24 atoms, 32 k-points, cell with vacuum, 6 steps): 85 s on 4 vCPUs (AMD EPYC 9R45).", "r²SCAN relaxation in a fixed cell, 6 runs (cell with vacuum): from 18 s (24 atoms, 48 k-points, 5 steps) to 2.3 min (48 atoms, 16 k-points, 6 steps) on 16 vCPUs, summing to 5.5 min.", "r²SCAN single point, 2 runs: 27 s (12 atoms, 660 k-points) and 54 s (24 atoms, 55 k-points, cell with vacuum) on 4 vCPUs (AMD EPYC 9R45).", "r²SCAN single point, 9 runs: from 8 s (12 atoms, 693 k-points) to 65 s (48 atoms, 36 k-points, cell with vacuum) on 16 vCPUs (AMD EPYC), summing to 3.4 min.", "Together these used 4.2 vCPU-hours.", "These runs were for 7 cuts of its faces together."]}}